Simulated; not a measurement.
{"formula": "Nb2Mn3Fe", "space_group": "C2", "property": "magnetic moments under pressure", "method": {"name": "r²SCAN, from cells of slightly less and more volume with the shape and atoms relaxed, at 0 K", "program": "dft", "known_error": "In our tests of r²SCAN on three strongly magnetic metals, the net moment's fall with pressure was within 12% of the measured one in two of them, but three times too small in YFe₂, and in 29 crystals whose d ln m/d ln V was 1 or more, another meta-GGA found no magnetic order in half, and typically differed by a factor of two in the rest."}, "notes": ["r²SCAN can give V, Cr or Mn moments that are too large, or that the real metal lacks, and may then make it far too soft. In one test, on ten metals in which a third or more of the atoms were of those elements and had at least 1 μB, three bulk moduli were 24 to 43% below the measured ones, and the rest within 18%.", "The remaining notes are on the crystal's structure and ground state.", "r²SCAN puts the magnetic metals Cr, Fe and Co too low in energy beside many of their compounds, so one that has been made can seem unstable, most of all where that element is among its competing phases.", "A non-collinear magnetic order, of which none was calculated, may be lower.", "r²SCAN can give a metal moments that are too large, or that the real one lacks, and can choose the wrong order."], "values": {"log_moment_slope_with_log_volume": 1.84, "hydrostatic_bulk_modulus_GPa": 127}, "structure": {"cell": {"a": 8.569, "b": 4.903, "c": 4.966, "beta": 125.12}, "sites": [["Nb", "4c", 0.1272, 0, 0.8774], ["Mn", "2a", 0, 0.5184, 0], ["Mn", "4c", 0.2444, 0.2894, 0.4946], ["Fe", "2b", 0, 0.5307, 0.5]], "relaxed_in": "r²SCAN", "starting_structure": "a calculated one from the Alexandria database"}, "ground_state": {"method": "r²SCAN", "program": "dft", "energy_above_hull_meV_per_atom": 44, "magnetic_order": "antiferromagnetic"}, "notes_on_the_results": {"notes": ["With 2% less and more volume (steps of 0.02 in ln V), and the shape and atoms relaxed, in the same magnetic order, the pressure changes by +2.66 and −2.41 GPa, which is a bulk modulus of 127 GPa. Each 1% of volume changes a by 0.35%, b by 0.31% and c by 0.33%, and the angles too.", "The integral of the spin density's size, which is 2.01 μB per atom, changes by −3.73% when squeezed and by +3.63% when stretched, so d ln m/d ln V is 1.84.", "The remaining notes are on the crystal's structure and ground state.", "The crystal's relaxation began in space group R-3m with 6 atoms in the primitive cell, and didn't keep that symmetry.", "Another structure of this formula, one from OQMD in space group P6_3/mmc, lies 10 meV per atom below the crystal.", "Against the structure on which the magnetic orders were first compared, the lowest one's relaxation shifts atoms by up to 0.11 Å."]}, "run_times": {"this_property": ["r²SCAN relaxation in a fixed cell, 7 runs (12 atoms, 490 k-points, spin-polarised): from 40 s (4 steps) to 1.9 min (5 steps) on 16 vCPUs, summing to 7.9 min."]}}